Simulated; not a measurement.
{"formula": "Y4SbAsTe2", "space_group": "P2/m", "property": "orbital make-up of the electronic states", "method": {"name": "r²SCAN+rVV10, with Löwdin's projections of the states", "program": "our DFT code", "known_error": "In our tests on 61 crystals, our DFT code and VASP agreed within 0.05 eV on a centre and 1 point on a share nine times in ten, but another choice of orbitals often changes a share by 10 to 60% of itself, and typically moves a centre by 0.1 eV, or by 0.3 for an early metal's d and 0.7 for a metal's p."}, "notes": ["Our DFT code projects the states on free atoms' orbitals, made orthogonal by Löwdin's method, and our own script averages over energy, so counts and shares are approximate.", "A shell's centre is the mean energy of the middle 80% of its filled states, over all its element's atoms, and its marks are the means around their 10% and 90% points. Its count includes its share of the bonds, so a formally empty shell has one too.", "Energies are from the Fermi level, and states are counted down to −17 eV. A shell may have gaps between its marks, so its centre is a mean and needn't be a level. Weight in a distant band can pull a mark far out, and the centre too.", "Densities of states are of both spins, and are converged to about 5%, except beside narrow peaks and in dips. Those at the Fermi level are averaged over about 0.1 eV, so beside a steep edge they take in its tail.", "The rest of the states lies in shells that aren't named, such as most elements' outer s, or in no orbital, as between the atoms. Most metals' empty p shells aren't projected on, so their neighbours' counts and shares take in part of that weight.", "The d shell of Y is wide enough to take in part of the neighbours' states, so its weight in the filled states and at the Fermi level can be too high.", "These states are calculated without spin–orbit coupling, which would split Sb 5p and Te 5p."], "values": {"filled_shells": {"Y 4d": {"electrons_per_atom": 2.1, "centre_eV": null, "lower_mark_eV": null, "upper_mark_eV": -0.4}, "Sb 5s": {"electrons_per_atom": 1.5, "centre_eV": -10.03, "lower_mark_eV": -10.2, "upper_mark_eV": -9.3}, "Sb 5p": {"electrons_per_atom": 3.9, "centre_eV": -3.07, "lower_mark_eV": -4.7, "upper_mark_eV": -2.2}, "As 4s": {"electrons_per_atom": 1.5, "centre_eV": -11.44, "lower_mark_eV": -11.6, "upper_mark_eV": -11.1}, "As 4p": {"electrons_per_atom": 4.0, "centre_eV": -3.35, "lower_mark_eV": -4.7, "upper_mark_eV": -2.6}, "Te 5s": {"electrons_per_atom": 1.6, "centre_eV": -12.59, "lower_mark_eV": -13.0, "upper_mark_eV": -12.0}, "Te 5p": {"electrons_per_atom": 4.6, "centre_eV": -4.24, "lower_mark_eV": -5.4, "upper_mark_eV": -2.8}}, "states_at_the_fermi_level_per_eV_per_atom": 0.4, "mean_states_per_eV_per_atom_in_ranges_from_the_fermi_level": {"−1.5 to 0 eV": 0.17, "−0.3 to 0 eV": 0.38, "0 to 0.3 eV": 0.37, "0 to 1.5 eV": 0.59}, "shares_at_the_fermi_level_percent": {"Y 4d": 84, "Te 5p": 5, "Sb 5p": 3, "As 4p": 2, "the rest": 6}, "states_at_the_fermi_level_per_eV_per_atom_of_its_element": {"Y 4d": 0.67, "Sb 5s": 0.004, "Sb 5p": 0.085, "As 4s": 0.006, "As 4p": 0.061, "Te 5s": 0.004, "Te 5p": 0.085}}, "structure": {"cell": {"a": 7.42, "b": 4.272, "c": 7.483, "beta": 109.11}, "sites": [["Y", "2m", 0.2702, 0, 0.7765], ["Y", "2n", 0.2551, 0.5, 0.231], ["Sb", "1a", 0, 0, 0], ["As", "1e", 0.5, 0.5, 0], ["Te", "1f", 0, 0.5, 0.5], ["Te", "1g", 0.5, 0, 0.5]], "relaxed_in": "r²SCAN+rVV10", "starting_structure": "a calculated one from the Alexandria database"}, "ground_state": {"method": "r²SCAN+rVV10", "program": "our DFT code", "energy_above_hull_meV_per_atom": 18, "magnetic_order": "none"}, "notes_on_the_results": {"notes": ["Part of Y 4d lies far down, among the s bands, which pull its lower mark down to −8.9 eV, and can pull its centre too, which comes out at −3.35 eV, so neither is given as a value.", "Within 1.5 eV of the Fermi level the density of states, per eV and atom and averaged over about 0.1 eV, is highest (0.99) at the upper end of that range. Within 1.5 eV of the Fermi level it is lowest (0.011) at −1.40 eV."]}, "run_times": {"this_property": ["Our DFT code, r²SCAN+rVV10 single point with density of states (8 atoms, 200 k-points, 1,500-point k-mesh for the density of states): 33 s on 16 vCPUs (AMD EPYC)."]}}